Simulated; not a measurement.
{"series": "Permittivity and gap: perovskite SrTiO₃ with n times 1 Na for Sr and 1 F for O, in the lowest arrangement found, stress-free", "what_changes": "the share", "about": "These values are gathered from the members' own records, and the series may have further members that aren't given here. A pair of members is compared in the methods that have both. The methods disagree on it if two put it in opposite orders, each by more than any stated margin, and it's otherwise too close to tell if one is within that margin. Signs are counted likewise. A percentage is null where the mean size is within the margin. Agreement between methods doesn't show that they're right.", "quantities": [{"quantity": "1000 over the mean static permittivity", "methods_and_checks": [{"for": ["n = 0"], "about": "DFT in VASP at 0 K, in small ordered cells, from structures that the learned potential PET-MAD proposed. Each functional has its own relaxations. A ferroelectric cell's permittivity is that of one frozen domain. So a dopant or strain that makes it more polar can lower it here, and yet raise it at room temperature, by bringing the Curie point nearer. No such permittivity has a check against measurements. Of the checks against measurements that bear on such cells, r²SCAN+rVV10 passed 2 and missed 2, as the members' records say. Undoped SrTiO₃ is slightly ferroelectric here in r²SCAN+rVV10 and PBEsol, but not in the LDA, so a change that undoes this can raise its permittivity. The real crystal isn't polar even when cold, because of its ions' quantum motion, which is left out here."}, {"for": ["n = 1 in 8 formula units, Sr₇NaTi₈O₂₃F", "n = 1 in 4 formula units, Sr₃NaTi₄O₁₁F"], "about": "DFT in VASP at 0 K, in small ordered cells, from structures that the learned potential PET-MAD proposed. Each functional has its own relaxations. A ferroelectric cell's permittivity is that of one frozen domain. So a dopant or strain that makes it more polar can lower it here, and yet raise it at room temperature, by bringing the Curie point nearer. No such permittivity has a check against measurements. Of the checks against measurements that bear on such cells, r²SCAN+rVV10 passed 2 and missed 3, as the members' records say. It missed the check of changes with doping and alloying. A doped cell is one arrangement in one shape of cell, either of which can decide the sign of a change. Undoped SrTiO₃ is slightly ferroelectric here in r²SCAN+rVV10 and PBEsol, but not in the LDA, so a change that undoes this can raise its permittivity. The real crystal isn't polar even when cold, because of its ions' quantum motion, which is left out here."}], "members": [{"member": "n = 0", "note": "By formal charges, its ions' shifts give a polarisation in µC/cm² of 8.6 in r²SCAN+rVV10, 13.5 in PBEsol and 0 in the LDA. Its own record lists a doubt.", "r²SCAN+rVV10": 1.5, "PBEsol": 3.1, "LDA": 1.5}, {"member": "n = 1 in 8 formula units, Sr₇NaTi₈O₂₃F", "note": "By formal charges, its ions' shifts give a polarisation in µC/cm² of 12.9 in r²SCAN+rVV10, 14.4 in PBEsol and 9.6 in the LDA. Its own record lists a doubt.", "r²SCAN+rVV10": 6.5, "PBEsol": 7.2, "LDA": 3.0}, {"member": "n = 1 in 4 formula units, Sr₃NaTi₄O₁₁F", "note": "By formal charges, its ions' shifts give a polarisation in µC/cm² of 16.6 in r²SCAN+rVV10, 17 in PBEsol and 14.7 in the LDA. Its own record lists a doubt.", "r²SCAN+rVV10": 7.7, "PBEsol": 5.2, "LDA": 9.9}], "agreement": {"margin": 0.3, "all methods": {"on_each_member's_sign": {"agree": 3, "disagree": 0}, "on_each_pair's_order": {"agree": 2, "disagree": 1}}, "PBEsol against r²SCAN+rVV10": {"on_each_member's_sign": {"agree": 3, "disagree": 0}, "on_each_pair's_order": {"agree": 2, "disagree": 1}, "mean_difference": -0.0667, "mean_absolute_difference_as_percent_of_the_mean_size": 30.6, "mean_absolute_difference_in_changes_between_members_as_percent_of_their_mean_size": 66.1}, "LDA against r²SCAN+rVV10": {"on_each_member's_sign": {"agree": 3, "disagree": 0}, "on_each_pair's_order": {"agree": 3, "disagree": 0}, "mean_difference": -0.433, "mean_absolute_difference_as_percent_of_the_mean_size": 36.3, "mean_absolute_difference_in_changes_between_members_as_percent_of_their_mean_size": 91.9}}}, {"quantity": "the permittivity between fields of ±1 MV/cm along the most polarisable axis", "methods_and_checks": [{"for": ["n = 0"], "about": "DFT in VASP at 0 K, in small ordered cells, from structures that the learned potential PET-MAD proposed. Each functional has its own relaxations. Of the checks against measurements that bear on such cells, r²SCAN+rVV10 passed none and missed 1, as the members' records say."}, {"for": ["n = 1 in 8 formula units, Sr₇NaTi₈O₂₃F", "n = 1 in 4 formula units, Sr₃NaTi₄O₁₁F"], "about": "DFT in VASP at 0 K, in small ordered cells, from structures that the learned potential PET-MAD proposed. Each functional has its own relaxations. Of the checks against measurements that bear on such cells, r²SCAN+rVV10 passed none and missed 1, as the members' records say. A doped cell is one arrangement in one shape of cell, either of which can decide the sign of a change."}], "members": [{"member": "n = 0", "note": "The field switches it in r²SCAN+rVV10 and PBEsol. Its own record lists a doubt.", "r²SCAN+rVV10": 239.0, "PBEsol": 267.0, "LDA": 195.0}, {"member": "n = 1 in 8 formula units, Sr₇NaTi₈O₂₃F", "note": "The field switches it in every functional. Its own record lists a doubt.", "r²SCAN+rVV10": 189.0, "PBEsol": 200.0, "LDA": 168.0}, {"member": "n = 1 in 4 formula units, Sr₃NaTi₄O₁₁F", "note": "Its own record lists a doubt.", "r²SCAN+rVV10": 112.0, "PBEsol": 128.0, "LDA": 103.0}], "agreement": {"margin": 5.8, "all methods": {"on_each_member's_sign": {"agree": 3, "disagree": 0}, "on_each_pair's_order": {"agree": 3, "disagree": 0}}, "PBEsol against r²SCAN+rVV10": {"on_each_member's_sign": {"agree": 3, "disagree": 0}, "on_each_pair's_order": {"agree": 3, "disagree": 0}, "mean_difference": 18.3, "mean_absolute_difference_as_percent_of_the_mean_size": 10.2, "mean_absolute_difference_in_changes_between_members_as_percent_of_their_mean_size": 13.4}, "LDA against r²SCAN+rVV10": {"on_each_member's_sign": {"agree": 3, "disagree": 0}, "on_each_pair's_order": {"agree": 3, "disagree": 0}, "mean_difference": -24.7, "mean_absolute_difference_as_percent_of_the_mean_size": 13.7, "mean_absolute_difference_in_changes_between_members_as_percent_of_their_mean_size": 27.6}}}, {"quantity": "the gap, in eV", "methods_and_checks": [{"for": ["n = 0"], "about": "DFT in VASP at 0 K, in small ordered cells, from structures that the learned potential PET-MAD proposed. Each functional has its own relaxations, but for the hybrids and any G₀W₀, which are on the r²SCAN+rVV10 structures. Of the checks against measurements that bear on such cells, HSE06 passed 1 and missed none, as the members' records say."}, {"for": ["n = 1 in 8 formula units, Sr₇NaTi₈O₂₃F", "n = 1 in 4 formula units, Sr₃NaTi₄O₁₁F"], "about": "DFT in VASP at 0 K, in small ordered cells, from structures that the learned potential PET-MAD proposed. Each functional has its own relaxations, but for the hybrids and any G₀W₀, which are on the r²SCAN+rVV10 structures. Of the checks against measurements that bear on such cells, HSE06 passed 1 and missed none, as the members' records say. A doped cell is one arrangement in one shape of cell, either of which can decide the sign of a change."}], "members": [{"member": "n = 0", "note": "Its own record lists a doubt.", "r²SCAN+rVV10": 2.38, "PBEsol": 2.12, "LDA": 1.98, "HSE06": 3.49, "dielectric-dependent hybrid": 3.42}, {"member": "n = 1 in 8 formula units, Sr₇NaTi₈O₂₃F", "note": "Its own record lists a doubt.", "r²SCAN+rVV10": 2.45, "PBEsol": 2.09, "LDA": 2.0, "HSE06": 3.58, "dielectric-dependent hybrid": 3.59}, {"member": "n = 1 in 4 formula units, Sr₃NaTi₄O₁₁F", "note": "Its own record lists a doubt.", "r²SCAN+rVV10": 2.43, "PBEsol": 2.02, "LDA": 1.99, "HSE06": 3.56, "dielectric-dependent hybrid": 3.64}], "agreement": {"margin": 0.02, "all methods": {"on_each_member's_sign": {"agree": 3, "disagree": 0}, "on_each_pair's_order": {"agree": 0, "disagree": 3}}, "PBEsol against r²SCAN+rVV10": {"on_each_member's_sign": {"agree": 3, "disagree": 0}, "on_each_pair's_order": {"agree": 0, "disagree": 2, "too_close_to_tell": 1}, "mean_difference": -0.343, "mean_absolute_difference_as_percent_of_the_mean_size": 14.2, "mean_absolute_difference_in_changes_between_members_as_percent_of_their_mean_size": 214.3}, "LDA against r²SCAN+rVV10": {"on_each_member's_sign": {"agree": 3, "disagree": 0}, "on_each_pair's_order": {"agree": 0, "disagree": 0, "too_close_to_tell": 3}, "mean_difference": -0.43, "mean_absolute_difference_as_percent_of_the_mean_size": 17.8, "mean_absolute_difference_in_changes_between_members_as_percent_of_their_mean_size": 71.4}, "HSE06 against r²SCAN+rVV10": {"on_each_member's_sign": {"agree": 3, "disagree": 0}, "on_each_pair's_order": {"agree": 2, "disagree": 0, "too_close_to_tell": 1}, "mean_difference": 1.12, "mean_absolute_difference_as_percent_of_the_mean_size": 46.4, "mean_absolute_difference_in_changes_between_members_as_percent_of_their_mean_size": 28.6}, "dielectric-dependent hybrid against r²SCAN+rVV10": {"on_each_member's_sign": {"agree": 3, "disagree": 0}, "on_each_pair's_order": {"agree": 2, "disagree": 0, "too_close_to_tell": 1}, "mean_difference": 1.13, "mean_absolute_difference_as_percent_of_the_mean_size": 46.7, "mean_absolute_difference_in_changes_between_members_as_percent_of_their_mean_size": 242.9}}}]}